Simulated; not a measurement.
{"formula": "ZnSnSb2", "space_group": "I-42d", "property": "relaxed structure and ground state", "method": {"name": "r²SCAN", "program": "dft", "spin_orbit_shift_from": {"band gap": "r²SCAN+SOC", "formation energy": "r²SCAN+SOC"}, "in_general": "The crystal is relaxed with density functional theory in a plane-wave PAW code, using r²SCAN, a meta-GGA functional, with spin. DFT starts from a learned potential's guess (PET-MAD or PET-OMat) where that lies near the starting structure, and from the starting structure too where the guess goes far. A few collinear magnetic orders are tried wherever a moment survives, and the relaxation keeps the starting symmetry unless such an order lowers it. All this is at 0 K, for perfectly ordered crystals, without zero-point energy, spin–orbit coupling, a Hubbard U or long-range dispersion forces."}, "values": {"volume_Å3_per_atom": 31.54, "density_g_per_cm3": 5.63, "formation_energy_eV_per_atom": -0.111, "cohesive_energy_eV_per_atom": 2.57, "band_gap_eV": 0.18, "least_direct_gap_eV": 0.18, "formation_energy_with_spin_orbit_eV_per_atom": -0.111, "band_gap_with_spin_orbit_eV": 0.0, "magnetic_order": "none"}, "structure": {"cell": {"a": 6.311, "c": 12.667}, "sites": [["Zn", "4a", 0, 0, 0], ["Sn", "4b", 0, 0, 0.5], ["Sb", "8d", 0.2241, 0.25, 0.125]], "relaxed_in": "r²SCAN", "starting_structure": "a calculated one from the Materials Project", "before_relaxation": {"space_group": "I-42d", "cell": {"a": 6.312, "c": 12.686}, "sites": [["Zn", "4a", 0, 0, 0], ["Sn", "4b", 0, 0, 0.5], ["Sb", "8d", 0.2242, 0.25, 0.125]]}}, "notes_on_the_results": {"notes": ["Relaxed ZnSnSb₂: space group I-42d, 8 atoms in the primitive cell, 31.54 Å³ per atom, 5.63 g/cm³", "Neighbours: Zn has 4 Sb at 2.65 Å [tetrahedron]. Sn has 4 Sb at 2.83 Å [tetrahedron]. Sb has 2 Zn at 2.65 Å and 2 Sn at 2.83 Å.", "Formation energy: −0.111 eV per atom, from hcp Zn (space group P6_3/mmc), grey Sn (space group Fd-3m) and rhombohedral Sb (space group R-3m).", "Magnetism: no moments survive from a start with parallel spins.", "Band gap (r²SCAN): 0.18 eV, direct, at Γ.", "Band gap in r²SCAN, with spin–orbit coupling: none, or at most 0.02 eV. Without it the gap is 0.18 eV.", "In r²SCAN the coupling hardly changes the formation energy."]}, "run_times": {"this_calculation": ["r²SCAN single point, 6 runs (8 atoms): from 3 s (75 k-points, light settings) to 31 s (75 k-points) on 4 vCPUs, summing to 81 s.", "r²SCAN relaxation (8 atoms, 75 k-points, 4 steps): 44 s on 4 vCPUs (Intel Xeon Platinum 8488C).", "r²SCAN single point with band energies, 4 runs (8 atoms, 5×5×5 k-mesh): from 10 s (bands at 11 k-points) to 42 s (bands at 61 k-points) on 4 vCPUs, summing to 84 s.", "r²SCAN+SOC single point with band energies (8 atoms, 75 k-points, bands at 8 k-points): 17 s on 16 vCPUs (AMD EPYC 9R45).", "Together these used 18 vCPU-minutes."]}}